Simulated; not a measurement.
{"formula": "Tl6SeI4", "space_group": "P4/mnc", "property": "the gap's shift by zero-point motion and by warming, and its slope", "method": {"name": "the gap with temperature, starting from the crystal as relaxed in r²SCAN+rVV10", "program": "VASP 6.6.1; our DFT code; the learned potential PET-OMAD; the learned potential PET-MAD", "settings": {"functional": "r2SCAN"}, "run_in": "r²SCAN", "by_quantity": ["band gap: r²SCAN+rVV10's gap plus its shift to 300 K, by r²SCAN's harmonic phonons, and in part a learned potential's expansion of a structure that it relaxed and DFT didn't", "slope of the gap with temperature, zero-point shift of the gap: r²SCAN's harmonic phonons, and in part a learned potential's expansion of a structure that it relaxed and DFT didn't"], "in_general": "Second-order perturbation theory (Allen, Heine and Cardona, non-adiabatic) shifts the ground state's band edges by PBEsol's or r²SCAN's harmonic phonons, corrected for long polar waves. Thermal expansion comes from a learned potential, which relaxes the crystal itself, and its effect from the ground state's method. Anharmonicity, spin–orbit coupling and excitons are omitted. PBE's zero-point shifts mostly lie within 25% of measured ones (Miglio and others, 2020), and slopes are usually too gentle. A run that names no functional takes r²SCAN where the tool allows that for the crystal, and otherwise PBEsol. In our tests on 15 crystals, r²SCAN's zero-point shifts were 40% over measured ones at the median. PBEsol's shifts are ABINIT's or Quantum ESPRESSO 7.5's, with our own pseudopotentials. r²SCAN's are VASP's, from displaced supercells. Our scripts join the sums and work out α, the expansion, supercells' force constants and, outside ABINIT, the longest waves."}, "caution": "Some of these results are doubtful; see the notes after them.", "values": {"zero-point_shift_of_the_gap_with_r²SCAN's_phonons_in_meV": -49, "shift_of_the_gap_at_300_K_from_the_static_crystal's_with_r²SCAN's_phonons_in_meV": -10, "change_of_the_gap_with_temperature_near_300_K_with_r²SCAN's_phonons_in_meV/K": 0.094, "change_of_the_gap_with_temperature_near_300_K_at_a_fixed_lattice_with_r²SCAN's_phonons_in_meV/K": -0.286, "zero-point_shift_of_the_gap_at_a_fixed_lattice_with_r²SCAN's_phonons_in_meV": -63, "shift_of_the_gap_at_300_K_at_a_fixed_lattice_with_r²SCAN's_phonons_in_meV": -131, "band_gap_at_300_K_with_r²SCAN's_phonons_in_eV": 1.66, "Fröhlich_coupling_α_of_the_more_strongly_coupled_carrier_with_r²SCAN's_phonons": 1.8}, "structure": {"cell": {"a": 9.126, "c": 9.696}, "sites": [["Tl", "4e", 0, 0, 0.3064], ["Tl", "8h", 0.1106, 0.3181, 0], ["Se", "2a", 0, 0, 0], ["I", "8g", 0.1632, 0.6632, 0.25]], "relaxed_in": "r²SCAN+rVV10", "starting_structure": "a measured one from the Crystallography Open Database"}, "notes_on_the_results": {"notes": ["The gap with temperature, by the non-adiabatic theory of Allen, Heine and Cardona in VASP, with r²SCAN's electrons and harmonic phonons in the ground state's own cell. Between the ground state's band edges this calculation has a gap of 1.72 eV.", "At a fixed lattice, zero-point motion moves the valence edge (at Γ) by +33 meV and the conduction edge (at Γ) by −30, and so the gap by −63. At 300 K these are +71, −60 and −131 meV.", "For comparison, the long-range field of polar phonons alone would bind a hole by 23 meV (α = 1.8, with ⟨√m⟩² = 0.38 electron masses), and an electron by 19 meV (α = 1.5, with ⟨√m⟩² = 0.27 electron masses). That is Fröhlich's αħω, with ε∞ = 7.0, ε₀ = 18.3 and a mean polar phonon of 13 meV. The Born charges and ε∞ are by perturbation theory in our DFT code, with r²SCAN.", "The phonons' mean energy is 7 meV. The atoms' root mean square displacements along one axis at 0 and 300 K are, in pm: Se 4.8 and 13.4; I 5.1 and 16.9; Tl 4.7 and 17.4.", "The thermal expansion is by the quasi-harmonic approximation to first order, in the learned potential PET-OMAD, on a structure that the potential relaxed and DFT didn't. Put on the ground state's own cell, it changes the volume by +0.48% at 0 K and +4.34% at 300 K, by which temperature it has changed a by +1.68% and c by +0.91%. In r²SCAN+rVV10 that moves the gap by +14 and +121 meV, with a slope of +0.380 meV/K near 300 K. A second learned potential, PET-MAD, gives its own expansion, likewise of a structure that it relaxed, by which the gap in r²SCAN+rVV10 moves by +11 and +99 meV, with a slope of +0.302 meV/K. Such potentials' expansions are typically 10 to 20% off measurement, and they often err on which axis expands more.", "In all, the gap lies −49 meV from the static crystal's at 0 K, and −10 meV at 300 K. Near 300 K it changes by +0.094 meV/K: −0.286 by vibrations and +0.380 by expansion. With r²SCAN+rVV10's static gap of 1.67 eV, that leaves 1.66 eV at 300 K.", "The phonons were calculated in one supercell, of 44 atoms and with one wave vector for its electrons, and interpolated to a mesh of 8×8×8, with a correction for longer polar waves. Halving that mesh moves the shifts at 0 and 300 K by 36 and 12 meV, and the slope by 0.10 meV/K, so they are rough. The sum's broadening, of 20 meV, makes the polar phonons' part of the slope a tenth or two too steep. Spin–orbit coupling is left out, which with I and Tl can change an edge and its shift."], "on_the_method": {"caveats": ["The phonons were calculated in one supercell, of 44 atoms and with one wave vector for its electrons, and interpolated to a mesh of 8×8×8, with a correction for longer polar waves. Halving that mesh moves the shifts at 0 and 300 K by 36 and 12 meV, and the slope by 0.10 meV/K, so they are rough.", "A second learned potential, PET-MAD, gives its own expansion, likewise of a structure that it relaxed, by which the gap in r²SCAN+rVV10 moves by +11 and +99 meV, with a slope of +0.302 meV/K. Such potentials' expansions are typically 10 to 20% off measurement, and they often err on which axis expands more."]}}, "run_times": {"this_calculation": ["Our DFT code, r²SCAN single point (22 atoms, 3×3×3 k-mesh): 13 s on 4 vCPUs (AMD EPYC).", "Our DFT code, r²SCAN DFPT permittivity and Born charges with their ground state (22 atoms, 3×3×3 k-mesh, 5×5×5 k-mesh for the density and further k-points of its own for the field's response): 4.3 min on 16 vCPUs (AMD EPYC).", "The learned potential PET-OMAD, relaxation, and quasi-harmonic phonons in supercells (22-atom unit cell): 3.2 min on 4 vCPUs (AMD EPYC).", "Our DFT code, r²SCAN+rVV10 single point, 7 runs (22 atoms, 54 k-points): 8 to 31 s each on 16 vCPUs, summing to 86 s.", "Our DFT code, r²SCAN+rVV10 single point with band energies, 7 runs (22 atoms, 3×3×3 k-mesh): from 9 s (bands at 21 k-points) to 25 s (bands at 40 k-points) on 16 vCPUs, summing to 1.7 min.", "The learned potential PET-MAD, relaxation, and quasi-harmonic phonons in supercells (22-atom unit cell): 3.7 min on 4 vCPUs (AMD EPYC)."]}}